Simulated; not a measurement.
{"material": "NbCr₂ on 6H-SiC(0001)", "family": "contacts to silicon carbide", "design": {"semiconductor": "6H-SiC", "face": "(0001)", "contact": "NbCr2"}, "name": "NbCr₂ on 6H-SiC(0001)", "semiconductor": "6H-SiC", "semiconductor_face": "(0001)", "contact": "NbCr2", "contact_structure": "relaxed from COD 1524739", "contact_space_group": "Fd-3m", "spin": "none, so any magnetic order is left out", "terminating_element": null, "segregated_element": null, "method": "Periodic cells of alternating semiconductor and contact, each with two interfaces and its own orientation of the contact, which takes the strain. The learned potential PET-MAD chose each cell's endings and arrangement. Our DFT code then relaxed all but the semiconductor's middle in r²SCAN (PAW, 480 eV). A barrier joins r²SCAN's Fermi level to the bulk's HSE06 band edges through the electrostatic potential in that middle, with spin–orbit coupling in the valence edge. It is the named face's, and the interface energy is the mean of that face's and the opposite one's. The interface energy is against the bulk semiconductor and the strained contact, whose strain energy is the learned potential's, at the chemical potentials given, which are in the middle of any range that is left free, and against the pure element for any added atoms. That with no reservoir has each cell at the potentials that favour it least, of those that the two crystals allow. A relaxation has settled once its forces are under 0.12 eV/Å and the next step promises under 0.03 eV, or once they are under 0.35 eV/Å and two steps have gained under 0.03 eV.", "check_against_measurements": {"summary": "This method failed its comparison with measurements on such contacts. Against 8 published barriers of cleanly laid or reacted contacts on bare 6H-SiC, it was 0.39 eV off (root mean square), and 0.18 eV too high on average. Seven more, on oxygen-covered 3C-SiC, were 0.71 eV too low. Over all 15, the difference between two contacts was 0.51 eV off, which is worse than the 0.41 eV of predicting none, and had the right sign in only 12 of 23 pairs that differ by 0.2 eV or more. Most compounds, and interface energies, are unchecked. The calculated gaps are 0.11 to 0.14 eV under the measured ones in Hara's thesis (Kyoto University). So these values are this method's, and aren't known to be a real contact's.", "properties": {}}, "notes": ["with one cell, the barrier is that of the arrangement found, and another search could give a different one", "on this polar face the barrier is rough, as the potential's slope in the semiconductor's middle is followed in a straight line to the face", "every interface is clean and at 0 K; the search lets the outer 3 to 4 Å of each crystal mix, which for a reactive metal can take up most or all of the contact, as that may be only 11 Å thick", "the search is short and can miss the lowest arrangement, and the barriers have no image lowering or band bending", "the k-mesh is shifted to leave out the zone's centre, so states at a band's very edge aren't sampled; a negative barrier means that the Fermi level lies in the band, and its size is rough", "VASP supplied the band edges' small steps from the k-mesh to the true extrema, and the spin–orbit shift", "the search could add or remove outer atoms, so the element that meets the contact needn't be the one that usually ends this face"], "electron_barrier_eV": 0.98, "hole_barrier_eV": 1.93, "hse06_band_gap_eV": 2.91, "interface_energy_J_per_m2": 1.66, "interface_energy_with_no_reservoir_J_per_m2": 2.02, "values_are": "means over the cells", "cells_without_a_result": 0, "barrier_standard_error_eV": 0.27, "barrier_standard_error_is": "from the 0.27 eV by which such a contact's cells usually scatter", "chemical_potentials_against_the_elements_eV": {"Si": -0.36, "C": -0.36, "Nb": -0.04, "Cr": -0.02}, "cells": [{"contact_face": "(111)", "contact_strains_percent": [-3.9, -3.9], "area_angstrom2": 57.4, "formula": "C63Cr39Nb23Si70", "electron_barrier_eV": 0.98, "hole_barrier_eV": 1.93, "interface_energy_J_per_m2": 1.66, "rough_electron_barrier_at_the_opposite_face_eV": 1.27, "k_mesh": [4, 4, 1], "largest_force_eV_per_angstrom": 0.166, "relaxation_settled": true, "thickest_mixed_layer_angstrom": 0.4, "contact_atoms": 62, "contact_atoms_over_3.6_angstrom_from_the_semiconductors": 42, "structure_from_the_learned_potential": {"lattice_angstrom": [[-1.538, 7.993, 0.0], [-6.153, -5.329, 0.0], [2.148, -1.125, 39.337]], "species": ["Cr", "Cr", "Cr", "Cr", "Cr", "Cr", "Cr", "Cr", "Cr", "Nb", "Nb", "Nb", "Cr", "Cr", "Cr", "Nb", "Nb", "Nb", "Si", "Si", "Si", "Si", "Si", "Si", "C", "C", "C", "C", "C", "C", "C", "Si", "Si", "Si", "Si", "Si", "Si", "Si", "C", "C", "C", "C", "C", "C", "C", "Si", "Si", "Si", "Si", "Si", "Si", "Si", "C", "C", "C", "C", "C", "C", "C", "Si", "Si", "Si", "Si", "Si", "Si", "Si", "C", "C", "C", "C", "C", "C", "C", "Si", "Si", "Si", "Si", "Si", "Si", "Si", "C", "C", "C", "C", "C", "C", "C", "Si", "Si", "Si", "Si", "Si", "Si", "Si", "C", "C", "C", "C", "C", "C", "C", "Si", "Si", "Si", "Si", "Si", "Si", "Si", "C", "C", "C", "C", "C", "C", "C", "Si", "Si", "Si", "Si", "Si", "Si", "Si", "C", "C", "C", "C", "C", "C", "C", "Si", "Si", "Si", "Si", "Si", "Si", "Si", "C", "C", "C", "C", "C", "C", "C", "Si", "Si", "Si", "Si", "Si", "Si", "Si", "Nb", "Cr", "Nb", "Cr", "Si", "Cr", "Nb", "Nb", "Nb", "Cr", "Cr", "Cr", "Cr", "Cr", "Cr", "Cr", "Cr", "Cr", "Nb", "Nb", "Nb", "Cr", "Cr", "Cr", "Nb", "Nb", "Nb", "Cr", "Cr", "Cr", "Cr", "Cr", "Cr", "Cr", "Cr", "Cr", "Nb", "Nb", "Nb", "Cr", "Cr", "Cr", "Nb", "Nb", "Nb"], "cartesian_positions_angstrom": [[-4.363, -3.1, -16.271], [-1.302, 5.754, -16.268], [-5.132, 0.915, -16.265], [-3.582, 5.328, -16.274], [-4.366, 3.099, -16.27], [-5.872, -1.344, -16.262], [-2.812, 1.355, -16.175], [-0.497, 1.758, -16.174], [-1.306, -0.448, -16.177], [-6.773, 2.623, -14.656], [-1.966, 3.482, -14.653], [-3.574, -0.775, -14.653], [-4.104, 1.886, -14.088], [-2.658, 6.169, -14.093], [-5.55, -2.721, -14.089], [-4.617, 4.444, -13.873], [-6.158, -0.002, -13.842], [-1.54, 0.887, -12.975], [-3.022, 3.114, -12.229], [-5.022, -4.269, -12.231], [-2.727, -1.513, -12.229], [-4.155, 0.594, -12.189], [-6.641, -2.034, -12.187], [-1.519, 6.768, -12.187], [-1.539, 0.887, -10.424], [-3.096, 3.518, -10.374], [-6.174, 3.585, -10.374], [-3.038, -1.778, -10.374], [-4.577, 0.844, -10.362], [-1.522, 6.271, -10.361], [-6.21, -1.79, -10.361], [-4.616, 4.439, -9.795], [-4.626, -0.926, -9.776], [-1.566, 4.466, -9.775], [-6.118, 1.784, -9.775], [-3.036, 1.736, -9.737], [-1.527, -0.833, -9.737], [-6.209, -3.571, -9.737], [-4.616, 4.44, -7.895], [-1.551, 4.451, -7.885], [-4.62, -0.905, -7.885], [-6.139, 1.78, -7.884], [-3.074, 1.772, -7.855], [-1.539, -0.884, -7.856], [-6.159, -3.556, -7.855], [-6.154, -0.001, -7.25], [-4.609, 2.668, -7.239], [-4.616, -2.674, -7.239], [-3.085, 5.332, -7.24], [-1.541, 2.669, -7.232], [-7.688, 2.662, -7.232], [-3.082, -0.005, -7.233], [-4.615, -2.666, -5.346], [-6.155, -0.0, -5.352], [-3.081, -0.002, -5.342], [-4.616, 2.666, -5.345], [0.002, -0.003, -5.342], [-1.539, 2.668, -5.341], [-3.08, 5.328, -5.346], [-6.154, -3.553, -4.72], [-1.54, 4.442, -4.72], [-4.617, -0.89, -4.72], [-6.152, 1.776, -4.719], [-1.54, -0.889, -4.72], [-3.078, 1.776, -4.72], [-4.616, 4.441, -4.718], [-6.153, -3.553, -2.831], [-1.538, 4.441, -2.831], [-4.615, -0.888, -2.831], [-6.153, 1.776, -2.831], [-1.538, -0.888, -2.831], [-3.077, 1.776, -2.831], [-4.615, 4.441, -2.831], [-1.538, 0.888, -2.204], [-3.077, 3.553, -2.204], [-6.153, -1.776, -2.204], [-1.538, 6.217, -2.204], [-3.077, -1.776, -2.204], [-4.615, 0.888, -2.204], [-6.153, 3.553, -2.204], [-1.538, 0.888, -0.317], [-3.077, 3.553, -0.317], [-6.153, -1.776, -0.317], [-1.538, 6.217, -0.317], [-3.077, -1.776, -0.317], [-4.615, 0.888, -0.317], [-6.153, 3.553, -0.317], [-4.615, -2.664, 0.314], [-6.153, 0.0, 0.314], [-3.077, 0.0, 0.314], [-4.615, 2.664, 0.314], [0.0, 0.0, 0.314], [-1.538, 2.664, 0.314], [-3.077, 5.329, 0.314], [-4.615, -2.664, 2.206], [-6.153, 0.0, 2.206], [-3.077, 0.0, 2.206], [-4.615, 2.664, 2.206], [0.0, 0.0, 2.206], [-1.538, 2.664, 2.206], [-3.077, 5.329, 2.206], [-1.538, 0.888, 2.831], [-3.077, 3.553, 2.831], [-6.153, -1.776, 2.831], [-1.538, 6.217, 2.831], [-3.077, -1.776, 2.831], [-4.615, 0.888, 2.831], [-6.153, 3.553, 2.831], [-1.539, 0.888, 4.719], [-3.076, 3.559, 4.722], [-6.162, -1.773, 4.716], [-1.533, 6.221, 4.721], [-3.079, -1.782, 4.728], [-4.614, 0.887, 4.716], [-6.147, 3.551, 4.727], [-6.151, -3.55, 5.334], [-1.542, 4.451, 5.352], [-4.625, -0.89, 5.339], [-6.144, 1.773, 5.355], [-1.537, -0.892, 5.342], [-3.08, 1.783, 5.338], [-4.61, 4.436, 5.369], [-6.147, -3.545, 7.213], [-3.08, 1.784, 7.222], [-4.634, -0.89, 7.222], [-1.534, -0.888, 7.231], [-1.549, 4.455, 7.253], [-6.138, 1.764, 7.259], [-4.607, 4.431, 7.284], [-3.092, 0.001, 7.805], [-1.536, 2.668, 7.827], [-7.677, 2.676, 7.828], [-4.614, -2.658, 7.866], [-6.161, -0.014, 7.898], [-3.081, 5.347, 7.913], [-4.607, 2.645, 7.92], [-3.117, 0.004, 9.652], [-1.525, 2.668, 9.702], [-6.13, -5.282, 9.706], [-4.61, -2.637, 9.747], [-6.19, -0.028, 9.822], [-3.093, 5.381, 9.847], [-4.603, 2.618, 9.873], [-1.556, -0.718, 10.33], [-6.139, -3.519, 10.352], [-2.968, 1.718, 10.355], [-1.582, 4.392, 10.425], [-6.235, 1.752, 10.444], [-4.653, 4.446, 10.472], [-4.59, -0.877, 10.47], [-3.048, 5.764, 12.343], [-6.34, -0.166, 12.321], [-4.463, 1.766, 12.442], [-1.94, 0.582, 12.672], [-6.016, -2.918, 12.718], [-5.117, 4.279, 12.865], [-7.131, 2.416, 13.23], [-2.323, 3.3, 13.292], [-4.061, -1.107, 13.298], [-1.657, 5.533, 14.741], [-5.557, 0.672, 14.773], [-6.32, -1.517, 14.777], [-1.705, -0.718, 14.798], [-0.95, 1.523, 14.81], [-3.216, 1.086, 14.842], [-3.995, 5.072, 14.882], [-4.759, 2.876, 14.894], [-4.816, -3.35, 14.894], [-7.1, 2.405, 16.33], [-2.438, 3.318, 16.351], [-4.018, -1.113, 16.351], [-4.511, 1.544, 16.92], [-6.048, -2.915, 16.906], [-2.997, 5.976, 16.901], [-1.948, 0.646, 17.417], [-5.038, 4.197, 17.44], [-6.574, -0.231, 17.389], [-3.484, 2.428, 18.974], [-5.036, -2.013, 18.964], [-1.961, 6.86, 18.959], [-5.808, 1.98, 18.97], [-1.17, 2.868, 18.957], [-2.732, -1.569, 18.97], [-4.266, 0.216, 18.959], [-5.799, -4.251, 18.979], [-2.723, 4.649, 18.965], [-1.949, 0.651, 20.506], [-5.032, 4.199, 20.514], [-6.575, -0.234, 20.497], [-7.082, 2.424, 21.058], [-2.466, 3.313, 21.009], [-4.008, -1.125, 21.004], [-4.542, 1.532, 21.591], [-6.043, -2.918, 21.592], [-2.974, 6.003, 21.591]]}, "structure_relaxed_in_r2scan": {"lattice_angstrom": [[-1.538, 7.993, 0.0], [-6.153, -5.329, 0.0], [2.178, -1.186, 39.403]], "species": ["Cr", "Cr", "Cr", "Cr", "Cr", "Cr", "Cr", "Cr", "Cr", "Nb", "Nb", "Nb", "Cr", "Cr", "Cr", "Nb", "Nb", "Nb", "Si", "Si", "Si", "Si", "Si", "Si", "C", "C", "C", "C", "C", "C", "C", "Si", "Si", "Si", "Si", "Si", "Si", "Si", "C", "C", "C", "C", "C", "C", "C", "Si", "Si", "Si", "Si", "Si", "Si", "Si", "C", "C", "C", "C", "C", "C", "C", "Si", "Si", "Si", "Si", "Si", "Si", "Si", "C", "C", "C", "C", "C", "C", "C", "Si", "Si", "Si", "Si", "Si", "Si", "Si", "C", "C", "C", "C", "C", "C", "C", "Si", "Si", "Si", "Si", "Si", "Si", "Si", "C", "C", "C", "C", "C", "C", "C", "Si", "Si", "Si", "Si", "Si", "Si", "Si", "C", "C", "C", "C", "C", "C", "C", "Si", "Si", "Si", "Si", "Si", "Si", "Si", "C", "C", "C", "C", "C", "C", "C", "Si", "Si", "Si", "Si", "Si", "Si", "Si", "C", "C", "C", "C", "C", "C", "C", "Si", "Si", "Si", "Si", "Si", "Si", "Si", "Nb", "Cr", "Nb", "Cr", "Si", "Cr", "Nb", "Nb", "Nb", "Cr", "Cr", "Cr", "Cr", "Cr", "Cr", "Cr", "Cr", "Cr", "Nb", "Nb", "Nb", "Cr", "Cr", "Cr", "Nb", "Nb", "Nb", "Cr", "Cr", "Cr", "Cr", "Cr", "Cr", "Cr", "Cr", "Cr", "Nb", "Nb", "Nb", "Cr", "Cr", "Cr", "Nb", "Nb", "Nb"], "cartesian_positions_angstrom": [[-4.375, -3.084, -16.273], [-1.31, 5.748, -16.265], [-5.141, 0.92, -16.268], [-3.588, 5.326, -16.27], [-4.38, 3.111, -16.279], [-5.87, -1.328, -16.261], [-2.819, 1.361, -16.207], [-0.503, 1.768, -16.2], [-1.309, -0.457, -16.194], [-6.812, 2.639, -14.692], [-1.968, 3.436, -14.698], [-3.538, -0.735, -14.693], [-4.131, 1.89, -14.118], [-2.646, 6.123, -14.104], [-5.527, -2.71, -14.112], [-4.614, 4.448, -13.942], [-6.149, -0.006, -13.894], [-1.535, 0.887, -12.918], [-3.007, 3.125, -12.241], [-4.997, -4.293, -12.242], [-2.757, -1.519, -12.246], [-4.149, 0.648, -12.185], [-6.598, -2.055, -12.184], [-1.548, 6.747, -12.186], [-1.538, 0.887, -10.386], [-3.087, 3.519, -10.39], [-6.176, 3.577, -10.388], [-3.045, -1.768, -10.392], [-4.58, 0.86, -10.362], [-1.53, 6.262, -10.363], [-6.197, -1.793, -10.361], [-4.614, 4.44, -9.809], [-4.621, -0.915, -9.775], [-1.559, 4.459, -9.775], [-6.127, 1.785, -9.773], [-3.037, 1.745, -9.73], [-1.53, -0.84, -9.733], [-6.199, -3.572, -9.731], [-4.614, 4.44, -7.898], [-1.548, 4.45, -7.881], [-4.618, -0.902, -7.881], [-6.14, 1.78, -7.88], [-3.073, 1.776, -7.848], [-1.539, -0.887, -7.85], [-6.154, -3.556, -7.848], [-6.153, -0.001, -7.251], [-4.61, 2.67, -7.241], [-4.612, -2.672, -7.242], [-3.084, 5.33, -7.242], [-1.538, 2.668, -7.232], [-7.688, 2.662, -7.232], [-3.08, -0.003, -7.232], [-4.611, -2.666, -5.345], [-6.153, -0.0, -5.352], [-3.08, -0.001, -5.34], [-4.616, 2.668, -5.345], [0.002, -0.003, -5.34], [-1.537, 2.668, -5.34], [-3.079, 5.326, -5.345], [-6.151, -3.553, -4.72], [-1.538, 4.442, -4.72], [-4.616, -0.889, -4.72], [-6.152, 1.776, -4.72], [-1.539, -0.891, -4.72], [-3.078, 1.778, -4.72], [-4.615, 4.441, -4.718], [-6.153, -3.553, -2.831], [-1.538, 4.441, -2.831], [-4.615, -0.888, -2.831], [-6.153, 1.776, -2.831], [-1.538, -0.888, -2.831], [-3.077, 1.776, -2.831], [-4.615, 4.441, -2.831], [-1.538, 0.888, -2.204], [-3.077, 3.553, -2.204], [-6.153, -1.776, -2.204], [-1.538, 6.217, -2.204], [-3.077, -1.776, -2.204], [-4.615, 0.888, -2.204], [-6.153, 3.553, -2.204], [-1.538, 0.888, -0.317], [-3.077, 3.553, -0.317], [-6.153, -1.776, -0.317], [-1.538, 6.217, -0.317], [-3.077, -1.776, -0.317], [-4.615, 0.888, -0.317], [-6.153, 3.553, -0.317], [-4.615, -2.664, 0.314], [-6.153, 0.0, 0.314], [-3.077, 0.0, 0.314], [-4.615, 2.664, 0.314], [0.0, 0.0, 0.314], [-1.538, 2.664, 0.314], [-3.077, 5.329, 0.314], [-4.615, -2.664, 2.206], [-6.153, 0.0, 2.206], [-3.077, 0.0, 2.206], [-4.615, 2.664, 2.206], [0.0, 0.0, 2.206], [-1.538, 2.664, 2.206], [-3.077, 5.329, 2.206], [-1.538, 0.888, 2.831], [-3.077, 3.553, 2.831], [-6.153, -1.776, 2.831], [-1.538, 6.217, 2.831], [-3.077, -1.776, 2.831], [-4.615, 0.888, 2.831], [-6.153, 3.553, 2.831], [-1.541, 0.891, 4.717], [-3.079, 3.564, 4.72], [-6.164, -1.769, 4.714], [-1.536, 6.225, 4.72], [-3.082, -1.776, 4.729], [-4.616, 0.892, 4.714], [-6.149, 3.555, 4.728], [-6.154, -3.545, 5.333], [-1.545, 4.456, 5.35], [-4.629, -0.884, 5.337], [-6.147, 1.777, 5.353], [-1.538, -0.887, 5.344], [-3.082, 1.788, 5.333], [-4.612, 4.442, 5.368], [-6.152, -3.535, 7.208], [-3.083, 1.794, 7.21], [-4.638, -0.88, 7.218], [-1.535, -0.879, 7.232], [-1.554, 4.467, 7.252], [-6.145, 1.774, 7.255], [-4.612, 4.443, 7.284], [-3.095, 0.012, 7.8], [-1.541, 2.679, 7.824], [-7.68, 2.69, 7.836], [-4.622, -2.646, 7.87], [-6.163, -0.002, 7.895], [-3.087, 5.358, 7.921], [-4.609, 2.653, 7.911], [-3.122, 0.025, 9.641], [-1.531, 2.688, 9.692], [-6.133, -5.262, 9.711], [-4.626, -2.623, 9.746], [-6.186, -0.005, 9.833], [-3.098, 5.4, 9.872], [-4.605, 2.646, 9.855], [-1.564, -0.68, 10.356], [-6.157, -3.502, 10.366], [-2.969, 1.74, 10.358], [-1.576, 4.403, 10.415], [-6.229, 1.784, 10.457], [-4.685, 4.459, 10.5], [-4.584, -0.866, 10.467], [-3.047, 5.732, 12.343], [-6.314, -0.196, 12.302], [-4.432, 1.661, 12.478], [-1.86, 0.479, 12.626], [-5.964, -3.025, 12.714], [-5.038, 4.202, 12.885], [-7.076, 2.33, 13.319], [-2.279, 3.229, 13.348], [-4.055, -1.142, 13.315], [-1.657, 5.472, 14.759], [-5.523, 0.62, 14.808], [-6.295, -1.571, 14.78], [-1.7, -0.745, 14.796], [-0.922, 1.447, 14.83], [-3.194, 1.044, 14.858], [-3.976, 5.019, 14.865], [-4.722, 2.806, 14.91], [-4.763, -3.4, 14.916], [-7.079, 2.341, 16.4], [-2.399, 3.273, 16.404], [-4.016, -1.174, 16.4], [-4.494, 1.495, 16.945], [-6.018, -2.977, 16.908], [-2.985, 5.918, 16.899], [-1.938, 0.588, 17.422], [-4.999, 4.141, 17.456], [-6.545, -0.285, 17.439], [-3.458, 2.371, 19.009], [-5.011, -2.07, 18.994], [-1.941, 6.807, 18.993], [-5.781, 1.929, 19.008], [-1.149, 2.811, 18.986], [-2.711, -1.623, 18.999], [-4.243, 0.156, 19.001], [-5.781, -4.309, 18.992], [-2.7, 4.599, 19.004], [-1.936, 0.6, 20.541], [-5.012, 4.155, 20.56], [-6.553, -0.304, 20.564], [-7.048, 2.371, 21.082], [-2.452, 3.257, 21.07], [-3.983, -1.178, 21.077], [-4.521, 1.479, 21.603], [-6.02, -2.995, 21.599], [-2.934, 5.963, 21.599]]}}], "notes_on_the_results": {"notes": ["the search could add or remove atoms at the chemical potentials given, as if from a reservoir, and the interface energy includes what that gained; had the two crystals been their only source, with pure elements left over, the same cells would give 2.02 J/m², or less if those elements reacted in turn"]}, "run_times": ["structure search with the learned potential PET-MAD, 2 runs (195 to 236 atoms): 1,518 to 1,899 s each on 16 vCPUs (AMD EPYC).", "r²SCAN relaxation in our DFT code (195 atoms): 394 s on 16 vCPUs (Intel Xeon).", "r²SCAN single point in our DFT code (195 atoms): 1,992 s on 16 vCPUs (AMD EPYC)."]}